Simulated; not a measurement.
{"material": "amorphous SiO₂/largely crystalline HfO₂ with an oxide layer of 75% W and 25% Mo", "family": "dipole layers between amorphous silica and largely crystalline hafnia", "design": {"dopant": "W", "codopant": "Mo", "share": 25}, "added_cations_1e14_per_cm2": {"Mo": 1.81, "W": 5.44}, "method": "Learned potentials made this structure. NEP89 quenched the two films, and PET-MAD relaxed them, and then, with every mass set to 25 u, melted the middle of the stack at 5000 K, held it at 3200 K for 4.5 ps, cooled it to 1400 K in 9 ps and then to 100 K, and relaxed it. r²SCAN at 500 eV (PAW, Γ point, dipole correction) then relaxed it for up to 12 steps, towards 0.12 eV/Å. Atoms tagged 0 stayed where the potentials put them, and those tagged 2 moved as one body. The undoped stacks' and crystalline oxides' values were calculated beforehand in the DFT code, with the same PAW files. A threshold shift is the vacuum step of a blank, which is the same stack with a layer of HfO₂, less this stack's.", "check_against_measurements": "This method missed its check: for six elements, differences between mean shifts were 0.32 V off, where 0.25 was allowed and predicting no change gives 0.44. That supports a large change's direction, and not its size. The other quantities are unchecked. No measured shift was compared for Mo. No measured shift was compared for W.", "limits": "There is no silicon channel, gate metal or fixed charge, and the layer was put at the interface by hand. The potentials have no explicit long-range electrostatics. PET-MAD's energies favour large dipoles more than r²SCAN's do, so it probably exaggerates differences between layers. The slab's free faces can set its gap. The melt's height is fixed by an assumed volume for each oxide, which the added thickness mostly repeats.", "note": "This is one small glass. Its step scatters from glass to glass by 0.6 to 1.2 V, depending on the layer, so only the mean of many is a prediction. A state's shares are as the DFT code divides it among the atoms, and another division would give other shares.", "zero_of_the_shifts": "The blank only adds HfO₂ to HfO₂, which should shift nothing, yet its vacuum step lies 0.26 ± 0.05 V from that of the stack with no layer, for an unknown cause. So the zero of these shifts is unsure by about that much, and those from the blank were mostly more negative than the measured ones. This layer's mean shift is negative from the blank and positive from the stack with no layer, so the calculation doesn't show which way it moves a threshold.", "threshold_shift_of_all_cells_V": {"mean": -0.197, "standard_error": 0.074, "cells": 125, "mean_from_the_stack_with_no_layer": 0.069}, "r2SCAN": {"vacuum_step_hafnia_less_silica_eV": -0.271, "slab_gap_eV": 1.475, "highest_filled_state_shares": {"Si": 0.0, "O": 0.96, "Hf": 0.04, "W": 0.0, "Mo": 0.0}, "lowest_empty_state_shares": {"Si": 0.01, "O": 0.39, "Hf": 0.02, "W": 0.02, "Mo": 0.56}, "threshold_shift_V": -1.595, "largest_force_left_eV_per_angstrom": 0.322, "dopants": {"Mo": {"effective_coordination_number": 4.01, "oxygen_bond_angstrom": 1.8, "share_of_its_oxygens_on_Si": 0.12, "share_of_its_oxygens_on_Hf": 0.75}, "W": {"effective_coordination_number": 4.45, "oxygen_bond_angstrom": 1.823, "share_of_its_oxygens_on_Si": 0.37, "share_of_its_oxygens_on_Hf": 0.48}}, "Si_O_Si_bridges": 42, "oxygens_on_one_Si": 12, "O_O_bonds": 0}, "structure_from_the_learned_potentials": {"cell_angstrom": [10.5, 10.5, 31.0], "elements": "Si O O O O Si O Si O O O O O O O O Si O O O O Si Si O Si Si Si Si O O O O O O O O O Si O O O Si Si O O O Si O Si Si Si Si O O Si O O O O O O O Si Si O O Si Si O Si O O O O O O O Hf O O O O O O Hf Hf Hf Hf Hf Hf Hf O O Hf Hf Hf Hf Hf Hf Hf Hf Hf Hf O O O O O Hf O O O Hf O O Hf O O O O O O O O O O O O O Hf O O Hf O O O O O Hf O O O O O O W O O O O O W O O O O O W O O O W W O O Mo O W O Mo O O O O O O", "tags": "00000110011001011111111110001000100000011011111001110100100101001111111022111212111212111222212111111221221221112122111222122212221122221112211211111111111111111111111111111111", "positions_angstrom": [[9.438, 1.567, 7.513], [3.667, 6.087, 7.673], [10.252, 8.343, 5.893], [7.912, 2.169, 7.666], [0.241, 3.894, 8.794], [0.217, 8.037, 14.43], [3.725, 2.937, 10.396], [0.986, 3.529, 7.421], [6.335, 0.138, 7.428], [6.649, 5.055, 11.264], [3.649, 8.85, 12.651], [3.45, 8.221, 9.196], [4.907, 9.695, 5.536], [1.0, 2.131, 11.152], [9.073, 8.654, 8.392], [0.204, 4.378, 13.731], [10.358, 5.522, 12.642], [8.464, 8.968, 12.506], [0.414, 5.209, 11.154], [2.381, 0.569, 12.587], [1.168, 7.648, 15.669], [6.336, 6.566, 10.759], [7.643, 2.101, 14.109], [0.33, 6.841, 13.358], [9.992, 4.841, 9.846], [6.342, 1.71, 7.783], [2.511, 9.424, 8.606], [1.383, 8.343, 6.096], [0.416, 9.252, 13.315], [2.467, 2.821, 7.543], [5.47, 8.047, 7.476], [5.261, 2.635, 6.967], [5.368, 2.668, 12.043], [9.355, 0.16, 6.733], [1.267, 4.969, 6.747], [10.402, 2.577, 6.657], [9.43, 6.233, 9.133], [3.481, 10.419, 5.948], [10.253, 1.352, 8.907], [1.773, 10.364, 9.715], [5.396, 6.34, 9.477], [2.72, 5.62, 6.426], [3.979, 3.595, 11.907], [8.799, 3.914, 10.492], [5.979, 1.832, 9.379], [2.763, 3.141, 12.877], [1.632, 1.995, 12.658], [7.583, 8.795, 6.148], [6.082, 9.27, 6.612], [4.983, 1.878, 10.623], [3.829, 10.406, 12.466], [9.032, 7.676, 9.667], [2.229, 6.995, 5.662], [10.055, 0.105, 11.203], [9.071, 9.065, 6.804], [2.196, 9.582, 5.377], [7.929, 3.171, 12.946], [1.453, 8.596, 7.702], [3.56, 4.339, 5.76], [7.562, 7.523, 10.318], [3.37, 10.364, 7.588], [10.127, 8.089, 10.799], [4.518, 7.212, 8.485], [3.714, 2.834, 6.446], [6.35, 2.608, 15.032], [8.747, 5.575, 12.548], [9.989, 9.207, 11.964], [7.97, 4.344, 11.823], [4.639, 0.397, 13.833], [0.564, 0.873, 10.202], [4.587, 0.364, 11.102], [3.457, 1.497, 5.517], [0.191, 9.8, 23.596], [3.695, 2.026, 23.804], [9.09, 3.23, 21.958], [6.321, 8.472, 14.246], [5.25, 9.571, 19.161], [7.194, 0.554, 25.185], [5.656, 6.692, 19.024], [7.19, 9.8, 23.598], [3.434, 5.731, 20.085], [3.102, 8.372, 19.75], [4.355, 0.753, 20.934], [5.442, 6.961, 25.616], [5.179, 4.596, 19.222], [3.693, 0.552, 25.183], [8.53, 2.339, 20.285], [9.17, 8.371, 18.546], [0.231, 9.684, 21.4], [1.942, 8.391, 24.08], [8.943, 3.144, 24.1], [8.941, 4.518, 25.569], [1.944, 1.704, 25.62], [0.277, 4.31, 21.423], [5.443, 8.391, 24.08], [7.229, 9.715, 21.402], [8.596, 4.63, 18.119], [5.325, 1.165, 19.149], [2.695, 6.38, 16.102], [2.791, 2.118, 20.608], [3.597, 9.493, 21.431], [7.192, 5.81, 25.195], [3.692, 5.811, 25.194], [0.265, 8.485, 19.717], [8.942, 6.96, 25.615], [5.441, 9.765, 25.547], [7.467, 0.639, 13.45], [1.94, 4.518, 25.569], [5.444, 3.143, 24.101], [9.098, 6.486, 18.168], [0.841, 6.137, 20.919], [1.88, 0.386, 21.124], [0.192, 5.81, 25.193], [5.49, 8.781, 21.887], [3.69, 4.551, 23.615], [0.193, 0.554, 25.183], [9.545, 0.695, 20.647], [1.745, 4.44, 15.927], [1.76, 6.473, 18.09], [0.191, 4.552, 23.614], [5.442, 4.519, 25.569], [7.193, 4.553, 23.614], [1.892, 8.469, 21.99], [0.193, 2.029, 23.805], [8.945, 9.763, 25.548], [1.941, 6.96, 25.614], [1.817, 3.216, 21.983], [3.693, 7.274, 23.799], [0.191, 7.274, 23.797], [8.943, 8.39, 24.081], [8.942, 8.823, 22.018], [6.89, 1.151, 20.612], [1.944, 3.143, 24.1], [8.943, 1.703, 25.622], [7.192, 7.274, 23.797], [7.194, 2.029, 23.806], [0.824, 2.22, 16.651], [4.593, 3.145, 20.371], [2.437, 3.025, 17.602], [5.445, 1.703, 25.623], [1.944, 9.766, 25.549], [3.895, 4.602, 17.555], [5.571, 2.828, 17.905], [3.688, 9.799, 23.595], [7.639, 10.351, 15.752], [2.103, 6.86, 19.788], [9.542, 4.314, 16.232], [0.712, 2.009, 13.996], [9.645, 10.18, 17.505], [3.318, 1.486, 18.591], [2.437, 6.91, 11.355], [3.703, 6.972, 12.472], [7.098, 0.624, 18.049], [2.444, 10.316, 15.62], [4.157, 7.56, 16.902], [3.788, 2.337, 15.981], [7.151, 4.162, 19.506], [3.972, 0.551, 15.544], [8.82, 2.442, 18.045], [4.994, 10.248, 16.715], [4.586, 4.889, 15.217], [7.76, 9.349, 14.176], [8.484, 0.922, 17.017], [5.483, 7.339, 11.872], [9.176, 8.331, 14.981], [5.463, 3.784, 16.195], [4.189, 5.135, 12.192], [0.292, 3.401, 15.326], [3.116, 6.682, 14.169], [5.485, 8.154, 18.03], [7.008, 8.242, 17.239], [7.752, 8.765, 19.755], [1.744, 3.392, 19.388], [9.747, 4.043, 19.69], [8.838, 2.024, 15.303], [6.792, 4.79, 16.81]]}, "structure_after_r2SCAN": {"cell_angstrom": [10.5, 10.5, 31.0], "elements": "Si O O O O Si O Si O O O O O O O O Si O O O O Si Si O Si Si Si Si O O O O O O O O O Si O O O Si Si O O O Si O Si Si Si Si O O Si O O O O O O O Si Si O O Si Si O Si O O O O O O O Hf O O O O O O Hf Hf Hf Hf Hf Hf Hf O O Hf Hf Hf Hf Hf Hf Hf Hf Hf Hf O O O O O Hf O O O Hf O O Hf O O O O O O O O O O O O O Hf O O Hf O O O O O Hf O O O O O O W O O O O O W O O O O O W O O O W W O O Mo O W O Mo O O O O O O", "tags": "00000110011001011111111110001000100000011011111001110100100101001111111022111212111212111222212111111221221221112122111222122212221122221112211211111111111111111111111111111111", "positions_angstrom": [[9.438, 1.567, 7.513], [3.667, 6.087, 7.673], [10.252, 8.343, 5.893], [7.912, 2.169, 7.666], [0.241, 3.894, 8.794], [0.212, 8.113, 14.428], [3.735, 2.969, 10.368], [0.986, 3.529, 7.421], [6.335, 0.138, 7.428], [6.67, 5.109, 11.273], [3.705, 8.913, 12.702], [3.45, 8.221, 9.196], [4.907, 9.695, 5.536], [1.029, 2.134, 11.139], [9.073, 8.654, 8.392], [0.354, 4.42, 13.606], [10.4, 5.596, 12.603], [8.444, 9.015, 12.505], [0.445, 5.283, 11.11], [2.403, 0.604, 12.626], [1.173, 7.759, 15.672], [6.335, 6.605, 10.755], [7.57, 2.165, 14.059], [0.307, 6.905, 13.373], [10.01, 4.86, 9.836], [6.342, 1.71, 7.783], [2.511, 9.424, 8.606], [1.383, 8.343, 6.096], [0.399, 9.31, 13.298], [2.467, 2.821, 7.543], [5.47, 8.047, 7.476], [5.261, 2.635, 6.967], [5.378, 2.753, 12.021], [9.355, 0.16, 6.733], [1.267, 4.969, 6.747], [10.402, 2.577, 6.657], [9.43, 6.233, 9.133], [3.481, 10.419, 5.948], [10.253, 1.352, 8.907], [1.779, 10.365, 9.716], [5.395, 6.345, 9.478], [2.72, 5.62, 6.426], [3.978, 3.658, 11.867], [8.822, 3.944, 10.49], [5.974, 1.828, 9.376], [2.788, 3.174, 12.85], [1.651, 2.03, 12.65], [7.583, 8.795, 6.148], [6.082, 9.27, 6.612], [4.993, 1.918, 10.63], [3.865, 10.468, 12.538], [9.036, 7.679, 9.665], [2.229, 6.995, 5.662], [10.038, 0.135, 11.185], [9.071, 9.065, 6.804], [2.196, 9.582, 5.377], [7.924, 3.205, 12.896], [1.453, 8.596, 7.702], [3.56, 4.339, 5.76], [7.562, 7.55, 10.304], [3.37, 10.364, 7.588], [10.112, 8.113, 10.805], [4.518, 7.212, 8.485], [3.714, 2.834, 6.446], [6.289, 2.727, 14.953], [8.787, 5.6, 12.542], [9.967, 9.245, 11.956], [7.991, 4.391, 11.809], [4.646, 0.478, 13.917], [0.572, 0.881, 10.198], [4.615, 0.422, 11.168], [3.457, 1.497, 5.517], [0.333, 9.772, 23.362], [3.837, 1.999, 23.57], [9.26, 3.191, 21.719], [6.286, 8.535, 14.221], [5.605, 9.571, 19.186], [7.336, 0.526, 24.95], [5.763, 6.691, 18.959], [7.332, 9.772, 23.363], [3.512, 5.837, 20.121], [3.373, 8.431, 19.499], [4.512, 0.742, 20.707], [5.584, 6.933, 25.381], [5.232, 4.633, 19.251], [3.835, 0.525, 24.949], [8.651, 2.338, 20.068], [9.49, 8.432, 18.269], [0.352, 9.747, 21.19], [2.084, 8.364, 23.846], [9.085, 3.117, 23.866], [9.083, 4.491, 25.335], [2.086, 1.676, 25.386], [0.433, 4.298, 21.159], [5.585, 8.363, 23.846], [7.335, 9.66, 21.124], [8.632, 4.729, 17.979], [5.448, 1.131, 18.933], [2.723, 6.501, 16.091], [2.943, 2.106, 20.525], [3.782, 9.484, 21.226], [7.334, 5.783, 24.96], [3.834, 5.783, 24.96], [0.514, 8.546, 19.508], [9.084, 6.932, 25.381], [5.583, 9.737, 25.313], [7.398, 0.684, 13.433], [2.082, 4.491, 25.335], [5.585, 3.115, 23.867], [9.213, 6.563, 17.903], [0.87, 6.172, 20.768], [2.076, 0.364, 21.092], [0.334, 5.782, 24.959], [5.637, 8.708, 21.681], [3.832, 4.523, 23.381], [0.335, 0.526, 24.949], [9.809, 0.767, 20.336], [1.767, 4.564, 15.91], [1.891, 6.548, 18.079], [0.333, 4.524, 23.38], [5.584, 4.491, 25.334], [7.335, 4.525, 23.38], [2.065, 8.344, 21.643], [0.335, 2.001, 23.57], [9.087, 9.736, 25.314], [2.083, 6.932, 25.379], [1.964, 3.223, 21.821], [3.834, 7.247, 23.564], [0.333, 7.246, 23.562], [9.085, 8.362, 23.846], [9.083, 8.862, 21.775], [7.042, 1.138, 20.468], [2.086, 3.115, 23.866], [9.085, 1.675, 25.388], [7.334, 7.246, 23.563], [7.336, 2.001, 23.572], [0.832, 2.336, 16.593], [4.69, 3.196, 20.395], [2.417, 3.146, 17.599], [5.587, 1.676, 25.388], [2.085, 9.738, 25.314], [3.935, 4.615, 17.606], [5.65, 2.904, 17.788], [3.83, 9.771, 23.361], [7.631, 10.397, 15.745], [2.209, 6.999, 19.792], [9.538, 4.406, 16.021], [0.718, 2.05, 13.975], [9.851, 10.293, 17.277], [3.387, 1.633, 18.494], [2.398, 7.039, 11.354], [3.686, 7.044, 12.447], [7.324, 0.722, 18.015], [2.482, 10.409, 15.73], [4.172, 7.716, 16.826], [3.713, 2.487, 15.88], [7.202, 4.223, 19.362], [3.976, 0.699, 15.621], [8.937, 2.565, 17.853], [5.035, 10.609, 16.926], [4.511, 5.115, 15.321], [7.732, 9.409, 14.171], [8.63, 1.014, 16.877], [5.48, 7.393, 11.85], [9.172, 8.406, 14.987], [5.455, 3.92, 16.167], [4.145, 5.204, 12.139], [0.366, 3.518, 15.248], [3.047, 6.766, 14.115], [5.516, 8.152, 18.005], [6.926, 8.223, 17.064], [8.093, 8.843, 19.462], [1.718, 3.428, 19.391], [9.786, 4.158, 19.483], [8.802, 2.077, 15.195], [6.809, 4.916, 16.676]]}, "run_times": ["melt and quench of 2 cells with the learned potential PET-MAD, 64 runs (176 atoms): 2,081 to 5,469 s each on 4 vCPUs (AMD EPYC, Intel Xeon).", "r²SCAN relaxation, 127 runs (176 atoms): 154 to 815 s each on 16 vCPUs (AMD EPYC, Intel Xeon).", "HSE06 single point, 4 runs (176 atoms): 682 to 804 s each on 16 vCPUs (AMD EPYC, Intel Xeon)."]}